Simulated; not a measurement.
{"formula": "In2SnO5", "space_group": "Cmcm", "property": "shifts of the vibrations at Γ with pressure", "method": {"name": "harmonic modes at Γ, from force constants by perturbation theory in r²SCAN, in cells with 2% less and more volume, with the shape and atoms relaxed", "program": "The DFT code, with our own scripts for the modes and their slopes", "known_error": "In our tests on 14 insulators without moments, half of 62 measured slopes, all under 10 cm⁻¹ per GPa, were met within 0.4, and nine in ten within 1.1."}, "notes": ["A Grüneisen parameter is −d ln ν/d ln V, and a slope is that times the frequency over the bulk modulus, both at zero pressure and 0 K.", "In our tests, two codes' Grüneisen parameters differed by up to 0.15 for lines above 170 cm⁻¹, and mostly by up to 0.4 for those from 90 to 150, and none under 90 was compared. For a line near 90 cm⁻¹ that pressure softens fast, they were −5.9 and −4.4.", "Polar modes are taken at their transverse frequencies.", "The values leave out spin–orbit coupling.", "The remaining notes are on the crystal's structure and ground state.", "The gap of an oxide of Zn, Cd, In or tetravalent Sn in r²SCAN is often half the real one."], "structure": {"cell": {"a": 4.019, "b": 10.726, "c": 10.5}, "sites": [["Sn", "4c", 0, 0.182, 0.25], ["In", "8f", 0, 0.1379, 0.5668], ["O", "4c", 0, 0.7451, 0.25], ["O", "8f", 0, 0.0503, 0.1158], ["O", "8f", 0, 0.2995, 0.0866]], "relaxed_in": "r²SCAN", "starting_structure": "a guess, made by putting other elements into a known structure and scaling its cell"}, "values": {"highest_mode_slope_cm-1_per_GPa": 7.5, "highest_mode_gruneisen_parameter": 1.58, "least_gruneisen_parameter_of_modes_from_50_cm-1": -8.7, "modes": [{"frequency_cm-1": 88, "symmetry": "B1g", "allowed_in": "Raman", "gruneisen_parameter": 0.0, "slope_cm-1_per_GPa": 0.0, "kinetic_energy_and_motion": "Sn 54%, In 34%"}, {"frequency_cm-1": 97, "symmetry": "B1u", "allowed_in": "infrared", "gruneisen_parameter": 0.8, "slope_cm-1_per_GPa": 0.5, "kinetic_energy_and_motion": "In 77%, O 22%"}, {"frequency_cm-1": 98, "symmetry": "B2g", "allowed_in": "Raman", "gruneisen_parameter": -8.7, "slope_cm-1_per_GPa": -5.3, "kinetic_energy_and_motion": "O 85%"}, {"frequency_cm-1": 101, "symmetry": "Au", "allowed_in": "neither Raman nor infrared", "gruneisen_parameter": 0.5, "slope_cm-1_per_GPa": 0.3, "kinetic_energy_and_motion": "In 85%"}, {"frequency_cm-1": 111, "symmetry": "Ag", "allowed_in": "Raman", "gruneisen_parameter": 1.3, "slope_cm-1_per_GPa": 0.9, "kinetic_energy_and_motion": "Sn 56%, In 29%"}, {"frequency_cm-1": 116, "symmetry": "B3g", "allowed_in": "Raman", "gruneisen_parameter": 0.9, "slope_cm-1_per_GPa": 0.6, "kinetic_energy_and_motion": "In 90%"}, {"frequency_cm-1": 136, "symmetry": "B1g", "allowed_in": "Raman", "gruneisen_parameter": -1.8, "slope_cm-1_per_GPa": -1.5, "kinetic_energy_and_motion": "O 57%, In 36%"}, {"frequency_cm-1": 144, "symmetry": "B2g", "allowed_in": "Raman", "gruneisen_parameter": 0.2, "slope_cm-1_per_GPa": 0.2, "kinetic_energy_and_motion": "In 81%, O 19%"}, {"frequency_cm-1": 148, "symmetry": "B3u", "allowed_in": "infrared", "gruneisen_parameter": 1.1, "slope_cm-1_per_GPa": 1.0, "kinetic_energy_and_motion": "Sn 61%, In 35%"}, {"frequency_cm-1": 151, "symmetry": "Ag", "allowed_in": "Raman", "gruneisen_parameter": 1.0, "slope_cm-1_per_GPa": 1.0, "kinetic_energy_and_motion": "In 93%"}, {"frequency_cm-1": 164, "symmetry": "Au", "allowed_in": "neither Raman nor infrared", "gruneisen_parameter": -3.1, "slope_cm-1_per_GPa": -3.2, "kinetic_energy_and_motion": "O 92%"}, {"frequency_cm-1": 165, "symmetry": "B2u", "allowed_in": "infrared", "gruneisen_parameter": 1.1, "slope_cm-1_per_GPa": 1.1, "kinetic_energy_and_motion": "In 86%"}, {"frequency_cm-1": 173, "symmetry": "B1g", "allowed_in": "Raman", "gruneisen_parameter": -0.54, "slope_cm-1_per_GPa": -0.6, "kinetic_energy_and_motion": "O 40%, Sn 35%, In 24%"}, {"frequency_cm-1": 188, "symmetry": "B3g", "allowed_in": "Raman", "gruneisen_parameter": 1.37, "slope_cm-1_per_GPa": 1.6, "kinetic_energy_and_motion": "Sn 70%, O 19%"}, {"frequency_cm-1": 194, "symmetry": "B3u", "allowed_in": "infrared", "gruneisen_parameter": -1.85, "slope_cm-1_per_GPa": -2.2, "kinetic_energy_and_motion": "O 91%"}, {"frequency_cm-1": 199, "symmetry": "B1u", "allowed_in": "infrared", "gruneisen_parameter": 1.57, "slope_cm-1_per_GPa": 1.9, "kinetic_energy_and_motion": "O 67%, In 30%; stretches In–O"}, {"frequency_cm-1": 216, "symmetry": "B2u", "allowed_in": "infrared", "gruneisen_parameter": 1.37, "slope_cm-1_per_GPa": 1.8, "kinetic_energy_and_motion": "Sn 53%, In 37%"}, {"frequency_cm-1": 226, "symmetry": "B3g", "allowed_in": "Raman", "gruneisen_parameter": 1.19, "slope_cm-1_per_GPa": 1.7, "kinetic_energy_and_motion": "In 84%"}, {"frequency_cm-1": 256, "symmetry": "B1u", "allowed_in": "infrared", "gruneisen_parameter": 1.07, "slope_cm-1_per_GPa": 1.7, "kinetic_energy_and_motion": "Sn 53%, In 25%, O 22%"}, {"frequency_cm-1": 266, "symmetry": "B2u", "allowed_in": "infrared", "gruneisen_parameter": 1.23, "slope_cm-1_per_GPa": 2.0, "kinetic_energy_and_motion": "O 90%; stretches In–O"}, {"frequency_cm-1": 266, "symmetry": "Ag", "allowed_in": "Raman", "gruneisen_parameter": 1.56, "slope_cm-1_per_GPa": 2.6, "kinetic_energy_and_motion": "In 68%, Sn 19%"}, {"frequency_cm-1": 306, "symmetry": "B3g", "allowed_in": "Raman", "gruneisen_parameter": 1.1, "slope_cm-1_per_GPa": 2.1, "kinetic_energy_and_motion": "O 91%; stretches In–O"}, {"frequency_cm-1": 307, "symmetry": "Ag", "allowed_in": "Raman", "gruneisen_parameter": 1.04, "slope_cm-1_per_GPa": 2.0, "kinetic_energy_and_motion": "O 92%; stretches In–O"}, {"frequency_cm-1": 363, "symmetry": "B1u", "allowed_in": "infrared", "gruneisen_parameter": 1.47, "slope_cm-1_per_GPa": 3.3, "kinetic_energy_and_motion": "O 81%; stretches In–O"}, {"frequency_cm-1": 368, "symmetry": "Ag", "allowed_in": "Raman", "gruneisen_parameter": 0.88, "slope_cm-1_per_GPa": 2.0, "kinetic_energy_and_motion": "O 83%, Sn 16%"}, {"frequency_cm-1": 371, "symmetry": "B2u", "allowed_in": "infrared", "gruneisen_parameter": 0.94, "slope_cm-1_per_GPa": 2.2, "kinetic_energy_and_motion": "O 85%; stretches In–O"}, {"frequency_cm-1": 430, "symmetry": "B3g", "allowed_in": "Raman", "gruneisen_parameter": 1.22, "slope_cm-1_per_GPa": 3.3, "kinetic_energy_and_motion": "O 91%; stretches In–O"}, {"frequency_cm-1": 445, "symmetry": "B1u", "allowed_in": "infrared", "gruneisen_parameter": 1.14, "slope_cm-1_per_GPa": 3.1, "kinetic_energy_and_motion": "O 96%; stretches In–O"}, {"frequency_cm-1": 451, "symmetry": "B3g", "allowed_in": "Raman", "gruneisen_parameter": 1.18, "slope_cm-1_per_GPa": 3.3, "kinetic_energy_and_motion": "O 96%; stretches Sn–O"}, {"frequency_cm-1": 464, "symmetry": "Ag", "allowed_in": "Raman", "gruneisen_parameter": 1.09, "slope_cm-1_per_GPa": 3.1, "kinetic_energy_and_motion": "O 98%; stretches Sn–O"}, {"frequency_cm-1": 473, "symmetry": "B3u", "allowed_in": "infrared", "gruneisen_parameter": 3.07, "slope_cm-1_per_GPa": 9.0, "kinetic_energy_and_motion": "O 89%; stretches In–O and Sn–O"}, {"frequency_cm-1": 473, "symmetry": "B1u", "allowed_in": "infrared", "gruneisen_parameter": 1.32, "slope_cm-1_per_GPa": 3.9, "kinetic_energy_and_motion": "O 98%; stretches Sn–O and In–O"}, {"frequency_cm-1": 483, "symmetry": "B2u", "allowed_in": "infrared", "gruneisen_parameter": 1.2, "slope_cm-1_per_GPa": 3.6, "kinetic_energy_and_motion": "O 92%; stretches Sn–O"}, {"frequency_cm-1": 498, "symmetry": "B1g", "allowed_in": "Raman", "gruneisen_parameter": 2.81, "slope_cm-1_per_GPa": 8.7, "kinetic_energy_and_motion": "O 93%; stretches Sn–O and In–O"}, {"frequency_cm-1": 503, "symmetry": "B3g", "allowed_in": "Raman", "gruneisen_parameter": 0.93, "slope_cm-1_per_GPa": 2.9, "kinetic_energy_and_motion": "O 95%; stretches In–O"}, {"frequency_cm-1": 527, "symmetry": "Ag", "allowed_in": "Raman", "gruneisen_parameter": 1.03, "slope_cm-1_per_GPa": 3.4, "kinetic_energy_and_motion": "O 98%; stretches In–O"}, {"frequency_cm-1": 558, "symmetry": "Au", "allowed_in": "neither Raman nor infrared", "gruneisen_parameter": 2.34, "slope_cm-1_per_GPa": 8.1, "kinetic_energy_and_motion": "O 94%; stretches In–O"}, {"frequency_cm-1": 558, "symmetry": "B2u", "allowed_in": "infrared", "gruneisen_parameter": 1.02, "slope_cm-1_per_GPa": 3.5, "kinetic_energy_and_motion": "O 94%; stretches In–O"}, {"frequency_cm-1": 601, "symmetry": "B2g", "allowed_in": "Raman", "gruneisen_parameter": 2.1, "slope_cm-1_per_GPa": 7.8, "kinetic_energy_and_motion": "O 96%; stretches In–O"}, {"frequency_cm-1": 630, "symmetry": "B3u", "allowed_in": "infrared", "gruneisen_parameter": 1.89, "slope_cm-1_per_GPa": 7.4, "kinetic_energy_and_motion": "O 97%; stretches Sn–O and In–O"}, {"frequency_cm-1": 649, "symmetry": "B1g", "allowed_in": "Raman", "gruneisen_parameter": 1.84, "slope_cm-1_per_GPa": 7.4, "kinetic_energy_and_motion": "O 98%; stretches In–O"}, {"frequency_cm-1": 659, "symmetry": "B1u", "allowed_in": "infrared", "gruneisen_parameter": 1.78, "slope_cm-1_per_GPa": 7.3, "kinetic_energy_and_motion": "O 95%; stretches In–O and Sn–O"}, {"frequency_cm-1": 712, "symmetry": "B2u", "allowed_in": "infrared", "gruneisen_parameter": 1.68, "slope_cm-1_per_GPa": 7.4, "kinetic_energy_and_motion": "O 96%; stretches Sn–O and In–O"}, {"frequency_cm-1": 750, "symmetry": "B3g", "allowed_in": "Raman", "gruneisen_parameter": 1.54, "slope_cm-1_per_GPa": 7.2, "kinetic_energy_and_motion": "O 94%; stretches Sn–O and In–O"}, {"frequency_cm-1": 759, "symmetry": "Ag", "allowed_in": "Raman", "gruneisen_parameter": 1.58, "slope_cm-1_per_GPa": 7.5, "kinetic_energy_and_motion": "O 97%; stretches Sn–O and In–O"}], "bulk_modulus_GPa": 161, "percent_change_of_axes_for_1_percent_of_volume": {"a": 0.36, "b": 0.32, "c": 0.32}}, "ground_state": {"method": "r²SCAN", "program": "dft", "energy_above_hull_meV_per_atom": 58, "magnetic_order": "none"}, "notes_on_the_results": {"notes": ["A separate calculation of its harmonic spectrum, by frozen waves, found no imaginary mode at its own wavevectors."]}, "run_times": {"this_property": ["r²SCAN relaxation in a fixed cell, 6 runs (16 atoms, 180 k-points): from 9 s (2 steps) to 16 s (4 steps) on 16 vCPUs, summing to 76 s.", "r²SCAN DFPT Γ-point phonons with their ground state, 3 runs (16 atoms, 80 k-points): 18 to 36 s each on 16 vCPUs, summing to 75 s.", "Together these used 40 vCPU-minutes."]}}